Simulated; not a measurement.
{"formula": "C6H18Cl2N18O4Zn", "space_group": "P3", "property": "effective masses", "method": {"name": "r²SCAN+rVV10 without spin–orbit coupling or phonons, as the bare bands' conductivity masses, averaged over each edge's carriers at 300 K", "program": "The DFT code and BoltzTraP2 26.3.1"}, "notes": ["A carrier's mass is the harmonic mean over directions.", "The distance to the next band is the least at one k-point, among the states within 0.1 eV of the edge.", "A density-of-states mass gives the effective density of states at 300 K, and can lie under the conductivity mass where a band isn't parabolic.", "Values are capped at 50 mₑ. A heavier mass is only rough, and the interpolation's noise can make it far too light.", "The remaining notes are on the crystal's structure and ground state.", "In a crystal of molecules, the gap in r²SCAN+rVV10 was typically 35 to 45% narrower than by G₀W₀ in our tests."], "values": {"electron_mass_mₑ": 7.2, "electron_masses_by_direction_mₑ": {"in the ab plane": 6.3, "along c": 10}, "electron_density_of_states_mass_mₑ": 5.3, "effective_density_of_conduction_states_at_300_K_per_cm3": 3.1e+20, "conduction_bottom_at": "Γ", "distance_to_the_next_conduction_band_eV": 0.06, "hole_mass_mₑ": 8.5, "hole_masses_by_direction_mₑ": {"in the ab plane": "over 50", "along c": 2.9}, "hole_density_of_states_mass_mₑ": 16, "effective_density_of_valence_states_at_300_K_per_cm3": 1.6e+21, "valence_top_at": "M", "distance_to_the_next_valence_band_eV": 0.0}, "structure": {"cell": {"a": 9.204, "c": 6.124}, "sites": [["Zn", "1a", 0, 0, 0], ["C", "3d", 0.0643, 0.4025, 0.6109], ["C", "3d", 0.3198, 0.0245, 0.9329], ["O", "1b", "1/3", "2/3", 0.8927], ["O", "3d", 0.1883, 0.6736, 0.2083], ["N", "3d", 0.0401, 0.2121, 0.8372], ["N", "3d", 0.096, 0.2801, 0.6304], ["N", "3d", 0.2311, 0.125, 0.2192], ["N", "3d", 0.352, 0.0861, 0.1378], ["N", "3d", 0.4288, 0.0131, 0.795], ["N", "3d", 0.4745, 0.402, 0.8386], ["H", "3d", 0.0278, 0.6443, 0.836], ["H", "3d", 0.0926, 0.4843, 0.4718], ["H", "3d", 0.204, 0.0823, 0.376], ["H", "3d", 0.2802, 0.2521, 0.22], ["H", "3d", 0.4735, 0.165, 0.183], ["H", "3d", 0.488, 0.3374, 0.7118], ["Cl", "1b", "1/3", "2/3", 0.129], ["Cl", "1c", "2/3", "1/3", 0.4294]], "relaxed_in": "r²SCAN+rVV10", "starting_structure": "a measured one from the Crystallography Open Database"}, "ground_state": {"method": "r²SCAN+rVV10", "program": "dft", "energy_above_hull_meV_per_atom": 434, "magnetic_order": "none"}, "notes_on_the_results": {"notes": ["Holes, whose edge lies at M: 280 mₑ in the ab plane and 2.89 along c, with a harmonic mean of 8.49. Their density-of-states mass, with all bands and valleys, is 16.2 mₑ. At the edge's own wavevector, the next band lies 0.02 eV lower. Among the states within 0.1 eV of the edge, that vertical distance falls to zero.", "The remaining notes are on the crystal's structure and ground state.", "Its volume ends 6% smaller than in the measured structure from which it began. The calculation leaves out thermal and zero-point expansion."], "on_the_method": {"known_error": "We have no test on crystals of molecules or on bands as narrow as its electrons' and holes', whose masses depend strongly on the functional, and whose real carriers often hop as small polarons."}}, "run_times": {"this_property": ["r²SCAN+rVV10 single point with band energies, 5 runs (49 atoms, 24 k-points): from 7 s (bands at 1 k-point) to 66 s (bands at 320 k-points) on 16 vCPUs (AMD EPYC), summing to 2.8 min.", "BoltzTraP2, band interpolation and Boltzmann transport (49 atoms, 6 bands, 108 irreducible k-points): 3 s on 4 vCPUs (AMD EPYC).", "Together these used 45 vCPU-minutes."]}}